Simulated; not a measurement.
{"step": "Cu(hfac)(vtms)* → Cu(vtms)* + hfac*", "covered_by": "Cu*, 40 in the cell, or 21.9 a nm²", "abbreviations": {"vtms": "vinyltrimethylsilane, SiC5H12", "hfac": "hexafluoroacetylacetonate, C5HO2F6"}, "face": "θ-CuAl₂(001)", "about": "Part of a network of reactions for the thermal atomic layer deposition of CuAl2 on itself. The slab was cut from the crystal at rev-vdW-DF2's lattice (a = 6.044, c = 4.870 Å), and is 7.1 Å thick, with its lowest 55% of atoms held and Al outermost. In rev-vdW-DF2 it had the lowest surface energy of 29 endings of 9 low-index faces that aren't polar, each in its smallest cell, at chemical potentials midway between those of the film's equilibria with its two neighbouring solids. In rev-vdW-DF2's tests of this slab with Cl, CO and an adatom, a finer k-mesh than the energies' moved an energy of adsorption by up to 0.07 eV (5.8%), a wider cell (where the site was the same) by 0.02 eV (1.8%), and more held layers by 0.10 eV (8.0%), where the percentages are of those energies' mean size. The film is taken to be this form of the crystal, though it may grow in another, or be amorphous.", "method": "Plane-wave PAW DFT in our DFT code. rev-vdW-DF2 made the structures and vibrations, from starts that learned potentials proposed, and r²SCAN+rVV10, optB88-vdW and RPBE are single points on those structures. optB88-vdW is close kin to rev-vdW-DF2, so their agreement shows little. RPBE has no dispersion, so it binds large fragments too weakly, to the slab and to each other. A star marks what is adsorbed. Energies are electronic, with no zero-point energy unless they say so. PET-MAD ran with D3 dispersion. The slab is Al80Cu30, with its lowest 60 atoms held, in a cell of 1.83 nm² by 30 Å, with a dipole correction. Its k-mesh is 2×2 shifted for structures and 3×3 for energies, which are extrapolated from a Gaussian smearing of 0.2 eV. Each energy had a search for lower electronic states. rev-vdW-DF2's also tested for a magnet, and the other methods have spin only where it found one. In a bond or a structure the slab's atoms are marked (s) and the layer's (l), and z is from the slab's highest atom under the layer alone. Atoms count as bonded within 1.22 times the sum of their covalent radii plus 0.1 Å, and hollows of different stacking aren't told apart. Wavenumbers are with the slab held still, so by the reduced mass the stretch of a bond to one of its atoms is too low, by up to about half where that atom is much the lighter. The layer is held still too, so the stretch of a heavy atom's bond to one of its light atoms can be several times too low. The layer serves as the surface. Its atoms stay near their places in the lowest arrangement found in which all touch the slab, and none of the slab's moves by over about 1.8 Å. Each energy is taken against that layer alone. Whatever the equation names is added to the whole layer. Whether such a layer would form, or last at a process's temperature, isn't tested here. Each reactant and product is at its lowest found, in a cell of its own with the whole layer.", "the_layer_alone_in_rev-vdW-DF2": {"copies_by_their_bonds": {"Cu to 1 Al": 15, "Cu to 4 Al": 12, "Cu to 6 Al and 2 Cu": 3, "Cu to 2 Al": 3, "Cu to 3 Al and 1 Cu": 2, "Cu to 3 Al": 2, "Cu to 7 Al and 2 Cu": 1, "Cu to 6 Al and 1 Cu": 1, "Cu to 6 Al": 1}, "contacts_of_bonding_length_between_copies": {"Cu–Cu": 100}, "it_rebuilds_the_face": "It moves atoms of the slab by up to about 1.6 Å."}, "search": "The learned potential PET-MAD began 32 scans, and refined the lowest. DFT tried 1 of its lowest paths, and a lower one may exist. Moves between sites are taken to be faster than the step.", "known_errors": ["Against 15 barriers of small molecules on Ru, Rh, Ir and NiAl, derived from measurements (three are those of functionals that match molecular beams, one of them RPBE), the mean absolute error was 0.41 eV (46% of the mean size) in rev-vdW-DF2, 0.50 (55%) in r²SCAN+rVV10, 0.35 (39%) in optB88-vdW and 0.16 (18%) in RPBE. On average rev-vdW-DF2 put the 7 from the gas 0.56 eV (77%) too low, the 5 splittings on the surface 0.29 eV (31%) too low and the 3 recombinations 0.28 eV (22%) too high. In rev-vdW-DF2, 29 differences between them of over 0.2 eV (0.87 on average) were 58% off, and 86% had the right sign. So rev-vdW-DF2 missed our pass mark (0.2 eV and 25%, with differences under 50% off and 85% right in sign). RPBE met it. Trends between faces are barely tested. No measured case had a halogen, a precursor or a large ligand, or was on Mo or a silicide.", "In all 26 whole reactions that were checked against tabulated enthalpies (of metal halides, carbonyls and RuO₄), all four methods put the way from the gaseous precursor to the film too far uphill, by a mean 1.6 to 1.9 eV a molecule (47% to 57% of the mean size). Their spread doesn't show this error, and how it's shared among the steps is unknown.", "That check is of clean faces. Among spectators only two values were checked, water's binding among O on Ru and CO's barrier to burning among O on Rh (with 0.44 of a layer, against the measured 0.5), and the mean absolute error was 0.18 eV (20% of the mean size) in rev-vdW-DF2, 0.33 (37%) in r²SCAN+rVV10, 0.18 (21%) in optB88-vdW and 0.27 (30%) in RPBE. These are too few for a pass.", "A lower arrangement may exist. A fragment that is no step's reactant has seldom had such a start.", "Of 161 random states and tops on covered faces, a search twice as long from another seed found one lower by over 0.1 eV for 29 (18%), by 1.12 eV at most, and only a higher one for 25. It found one for 1 of the 2 that had none.", "In 14 random cases with no spin in the narrower cells, VASP's r²SCAN+rVV10 gave the saddles' heights over their two ends within 0.008 eV of this program's on average (1.0% of their mean size), and 0.04 eV at worst."], "outcome": "The top is a saddle that was converged on DFT's forces, with a negative curvature along its mode. DFT relaxations from its two sides gave the structures before and after it. Those could stop at 0.05 eV/Å, so either may be a shelf and no true minimum.", "top_above_the_reactants_eV": {"covered": {"rev-vdW-DF2": 0.08, "r²SCAN+rVV10": 0.16, "optB88-vdW": 0.06, "RPBE": -0.05, "range": "0.21 eV, of values near zero (0.10 eV without RPBE)"}, "clean": {"rev-vdW-DF2": 0.12, "r²SCAN+rVV10": 0.23, "optB88-vdW": 0.09, "RPBE": 0.09}}, "top_above_the_free_molecule_eV": {"covered": {"rev-vdW-DF2": -2.02, "r²SCAN+rVV10": -2.76, "optB88-vdW": -2.27, "RPBE": 0.19, "range": "2.95 eV, 163% of their mean size (0.74 eV without RPBE)", "signs": "differ, but only by RPBE's"}, "clean": {"rev-vdW-DF2": -3.23, "r²SCAN+rVV10": -3.32, "optB88-vdW": -3.6, "RPBE": -1.15}}, "rise_of_the_top_from_the_clean_face_eV": {"rev-vdW-DF2": 1.21, "r²SCAN+rVV10": 0.55, "optB88-vdW": 1.33, "RPBE": 1.34, "range": "0.79 eV, 71% of their mean size (0.78 eV without RPBE)", "signs": "agree"}, "rates": {"about": "By transition-state theory, at kT/h over the highest in free energy of the top and the two sides, with no tunnelling, diffusion or count of equivalent paths. Where two fragments meet, a constant is per site, and is to be multiplied by both coverages. The adsorbate's atoms vibrate harmonically on a rigid slab, with imaginary modes and those under 50 cm⁻¹ raised to that, which understates the entropy of what is loosely bound. They leave out the layer's own vibrations and the entropy of its arrangements. The products apart have no energy here, so no rise to them is counted.", "°C": [200, 300, 400], "forward": {"rev-vdW-DF2_zero_point_change_to_the_top_eV": 0.01, "rev-vdW-DF2_prefactor_over_the_top_at_300_°C_per_s": "2.1e+12", "log10_rate_constant_per_s": {"rev-vdW-DF2": [11.4, 11.6, 11.7], "r²SCAN+rVV10": [10.6, 10.9, 11.1], "optB88-vdW": [11.6, 11.7, 11.8], "RPBE": [12.8, 12.7, 12.7], "range": [2.2, 1.8, 1.6], "range_without_RPBE": [1.0, 0.8, 0.7]}}, "from_the_gas": {"about": "Of an ideal gas that is trapped at every collision, and then either leaves or takes this step, on 15 sites a nm².", "collisions_per_site_and_s_at_10_Pa": [4200.0, 3800.0, 3500.0], "log10_chance_per_collision": {"rev-vdW-DF2": [0.0, 0.0, 0.0], "r²SCAN+rVV10": [0.0, 0.0, 0.0], "optB88-vdW": [0.0, 0.0, 0.0], "RPBE": [-7.8, -7.3, -7.0], "range": [7.8, 7.3, 7.0], "range_without_RPBE": [0.0, 0.0, 0.0]}}}, "in_rev-vdW-DF2": {"apart": {"Cu(hfac)(vtms)*": "Cu to 4 Cu; O to 1 Cu; C to 1 Cu"}, "along_the_path": {"before": {"eV_against_the_top_on_the_structures_mesh": -0.06, "parting_Cu1–O25_Å": 2.09, "bonded": "Cu to 4 Cu; O to 1 Cu; C to 1 Cu"}, "top": {"eV_against_the_top_on_the_structures_mesh": 0.0, "parting_Cu1–O25_Å": 2.87, "bonded": "Cu to 4 Cu; O to 1 Cu; C to 1 Cu"}, "after": {"eV_against_the_top_on_the_structures_mesh": -0.04, "parting_Cu1–O25_Å": 3.18, "bonded": "Cu to 5 Cu; O to 1 Cu; C to 1 Cu"}}, "at_the_top": {"bonds_to_the_slab_Å": {"Cu1–Cu(l)": [2.32, 2.68, 2.75, 2.79], "O20–Cu(l)": [1.98], "C22–Cu(l)": [2.15]}, "own_bonds_Å": {"Cu1–C2": 2.12, "Cu1–C5": 2.11, "C2–C5": 1.38, "C5–Si7": 1.9, "Si7–C8": 1.88, "Si7–C12": 1.87, "Si7–C16": 1.88, "O20–C21": 1.27, "C21–C22": 1.43, "C22–C24": 1.44, "C24–O25": 1.24, "C24–C26": 1.56, "C26–F27": 1.35, "C26–F28": 1.35, "C26–F29": 1.37, "C21–C30": 1.55, "C30–F31": 1.36, "C30–F32": 1.34, "C30–F33": 1.36}, "bader_charge_e": -0.61, "bader_charges_e": {"Cu1": 0.28, "C2": -0.12, "C5": -0.74, "Si7": 2.79, "C8": -0.73, "C12": -0.72, "C16": -0.7, "O20": -1.12, "C21": 0.8, "C22": -0.15, "C24": 0.95, "O25": -1.12, "C26": 1.7, "F27": -0.64, "F28": -0.62, "F29": -0.64, "C30": 1.74, "F31": -0.64, "F32": -0.64, "F33": -0.61}, "work_function_eV": {"the_layer_alone": 4.73, "with_it": 4.6}, "wavenumbers_cm-1": "13 25 32 36 38 44 45 51 56 59 64 65 82 93 102 114 130 153 155 162 171 175 201 211 213 219 226 231 254 291 303 308 323 337 342 376 404 426 480 496 538 548 561 585 628 641 648 670 674 687 695 716 733 750 763 823 825 837 846 892 928 957 999 1008 1057 1062 1096 1105 1119 1184 1185 1218 1234 1236 1244 1344 1393 1399 1405 1407 1412 1421 1435 1449 1490 1594 2799 2935 2944 2945 2952 2988 2996 3004 3013 3015 3031 3092 3105", "structure_Å": "Cu1 0.00 0.00 3.09; C2 1.24 0.05 4.81; H3 1.10 -0.94 5.25; H4 2.25 0.26 4.43; C5 0.29 1.04 4.91; H6 0.59 2.04 4.55; Si7 -1.24 1.02 6.04; C8 -2.84 0.70 5.10; H9 -3.72 0.72 5.76; H10 -2.80 -0.29 4.61; H11 -3.00 1.52 4.36; C12 -1.00 -0.27 7.38; H13 -1.86 -0.29 8.06; H14 -0.89 -1.27 6.94; H15 -0.10 -0.05 7.98; C16 -1.31 2.76 6.76; H17 -2.16 2.87 7.45; H18 -1.43 3.51 5.96; H19 -0.39 3.01 7.32; O20 1.84 -3.17 4.40; C21 1.22 -4.28 4.53; C22 -0.19 -4.49 4.54; H23 -0.52 -5.50 4.80; C24 -1.17 -3.45 4.68; O25 -1.04 -2.22 4.57; C26 -2.56 -3.96 5.19; F27 -2.87 -5.21 4.78; F28 -2.57 -3.94 6.54; F29 -3.58 -3.14 4.78; C30 2.10 -5.48 4.99; F31 1.53 -6.69 4.76; F32 3.31 -5.47 4.40; F33 2.29 -5.37 6.33; Cu(l) -0.72 2.42 2.00; Cu(l) 2.14 -0.62 1.60; Cu(l) -0.76 0.20 0.90; Cu(l) 0.18 -2.18 1.36; Cu(l) 2.39 -2.99 2.51; Cu(l) 0.06 -4.62 2.41"}}, "notes": ["Cu(hfac)(vtms)* is bound differently on the clean face (Cu to 3 Al; O to 1 Al (×2); C to 1 Al), so the two faces' values are of unlike states.", "Where a top lies below the reactants or the products, the barrier is only the rise to the higher of those.", "In RPBE the reactant lies above the free molecule at this structure, so barriers and rates from that state mean little there."], "doubts": ["Some of these results are doubtful; see the notes after them."], "notes_on_the_results": {"doubts": ["Cu(hfac)(vtms)* moves distant atoms of the slab or the layer by up to 0.88 Å, so its energy may include a change of the face itself.", "On PET-MAD 22 of 112 starts of Cu(hfac)(vtms)* broke up, so it may split as it lands. Its state is only the lowest that stayed whole.", "On PET-MAD 40 of 112 starts of Cu(hfac)(vtms)* on the clean face broke up, so it may split as it lands. Its state is only the lowest that stayed whole.", "On a rigid slab the saddle has no imaginary mode, so its lowest one is left out of the rates.", "The top moves distant atoms of the slab or the layer by up to 0.88 Å, so its energy may include a change of the face itself.", "The top is taken against the reactant's rearranged layer too.", "The layer itself may not last. In rev-vdW-DF2 a structure of it in which one of the slab's atoms left its site lay 0.98 eV lower, and was set aside."]}, "run_times": ["a search for a fragment's layers with the learned potential PET-MAD (153 atoms): 6,309 s on 16 vCPUs (AMD EPYC).", "anneals by molecular dynamics, and relaxations with a learned potential, and not DFT (150 atoms): 49 s on one shared H100.", "relaxations with a learned potential, and not DFT (150 atoms): 2 s on one shared H100.", "rev-vdW-DF2 relaxation of a slab in our DFT code, 5 runs (150 atoms): 129 to 1,062 s each on 16 vCPUs (AMD EPYC, Intel Xeon).", "a run of our DFT code that needed more memory, 4 runs (150 to 183 atoms): 349 to 433 s each on 16 vCPUs (AMD EPYC, Intel Xeon).", "rev-vdW-DF2 single point on a slab in our DFT code, with a search for lower electronic states, 4 runs (150 to 183 atoms): 284 to 1,104 s each on 32 vCPUs (AMD EPYC, Intel Xeon).", "a search for a fragment's poses with the learned potential PET-MAD (183 atoms): 3,683 s on 16 vCPUs (AMD EPYC).", "a search for a step's saddles with the learned potential PET-MAD (183 atoms): 3,758 s on 16 vCPUs (AMD EPYC).", "rev-vdW-DF2 search for a saddle and its ends in our DFT code, with the learned potential PET-MAD choosing the steps (183 atoms): 1,880 s on 16 vCPUs (Intel Xeon).", "r²SCAN+rVV10 single point on a slab in our DFT code, with a search for lower electronic states, 3 runs (150 to 183 atoms): 901 to 1,049 s each on 16 vCPUs (Intel Xeon).", "optB88-vdW single point on a slab in our DFT code, with a search for lower electronic states, 3 runs (150 to 183 atoms): 149 to 581 s each on 16 vCPUs (AMD EPYC, Intel Xeon).", "RPBE single point on a slab in our DFT code, with a search for lower electronic states, 3 runs (150 to 183 atoms): 140 to 175 s each on 16 vCPUs (AMD EPYC, Intel Xeon).", "rev-vdW-DF2 single point on a slab in our DFT code, with a search for lower electronic states, 2 runs (150 atoms): 105 to 217 s each on 16 vCPUs (Intel Xeon).", "rev-vdW-DF2 force constants of an adsorbate by finite differences in our DFT code, 6 runs (183 atoms): 1,189 to 3,542 s each on 16 vCPUs (AMD EPYC, Intel Xeon)."]}